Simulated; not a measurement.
{"film": "amorphous In–Ga–Zn oxide (In:Ga:Zn = 4:1:1)", "defect": "none", "method": "Plane-wave PAW DFT in VASP 6.6.1, with the potentials In_d, Ga_d_GW, Zn, O and H, at 450 eV, in a periodic amorphous cell of about 72 metal atoms, made self-consistent at the one k-point (¼, ¼, ¼). Each run begins with a rough one in PBEsol, which in a charged cell gives a BRMIX warning, as it starts from neutral atoms. Every run is a single point at a structure that r²SCAN relaxed in our DFT code, in a cell that a learned potential had quenched. r²SCAN and LAK are meta-GGAs, and HSE06 is a screened hybrid. A quadrupole coupling, as NMR sees it, is C_Q = eQV_zz/h, where V_zz is the largest principal value in size of the electric field gradient at the nucleus, with the atoms at rest and no spin. η is that tensor's asymmetry, from 0 to 1, and near 1 the sign of C_Q means little. Q is 2.85783 for ²H, −25.58 for ¹⁷O, 772 for ¹¹⁵In, 107 for ⁷¹Ga and 122 for ⁶⁷Zn, in mb (Pyykkö, Mol. Phys. 116, 1328, 2018), the last good to 8%. The cores are frozen, so their polarisation is left out. Semicore r²SCAN frees the s and p shells under the metals' d shells, with their _sv_GW potentials at 520 eV. In, Ga and Zn count as bonded to O within 2.65, 2.35 and 2.5 Å, and to H within 2.45, 2.2 and 2.25, and H to O within 1.3.", "film's_making": "The film is modelled by 7 cubic, periodic and stoichiometric cells of 174 atoms, with no surface and no hydrogen of their own. A learned potential cooled each from a melt, at 10 K/ps from 1,900 to 700 K, at no pressure. 1 more of this film's cells was dropped for beginning to crystallise. r²SCAN relaxed the cells to zero pressure, though a cube keeps a shear stress of about 1 GPa, and aged them: it put a vacancy (neutral, and +2) or a proton at each O, or a hydride beside each metal atom, relaxed, undid that and relaxed again, and kept any form that was over 0.04 eV lower with no O–O or metal–metal bond. A wider search can still find lower ones. A sputtered or ALD film isn't made so, and its structure may differ.", "known_errors": "Against PySCF's r²SCAN with all electrons in 11 small molecules, the gradients at In, Ga and Zn were on average 10 to 12% too small with the usual potentials, and 2 to 4% with semicore ones, which free the next s and p shells. With either they were about 4% too small at O, and 3% too large at H. In four cells of amorphous InGaZnO₄, semicore potentials raised In's by 10%, Ga's by 9% and Zn's by 4%. No value here is corrected for that. In five defects' cells with the usual potentials, a cutoff of 600 eV or four k-points moved an element's in r²SCAN by under 1% on average. No larger cell was tried, and no second code has repeated a film.", "lab_check": "Against seven measured couplings of Zn, Ga and O in crystalline oxides and hydroxides, r²SCAN's median miss was 20%, which misses our bar of 15%, LAK's 20% and HSE06's 18%. r²SCAN's were 20 to 26% too small at three Ga, 43% at the one Zn, and up to 17% too large at three O. With semicore potentials, which we tried afterwards, its median miss was 18%. We found none at In or H, or in a film.", "series": "Quadrupole couplings: perfect cells of amorphous In–Ga–Zn oxide (In:Ga:Zn = 4:1:1)", "cell": {"name": "cell 4", "atoms": "In48 Ga12 Zn12 O102", "side_Å": 13.05, "film's_density_g/cm³": 6.37}, "¹¹⁵In": {"columns": "the atom (and its neighbours), its shortest and longest bonds in Å, C_Q in MHz in r²SCAN, LAK, HSE06 and semicore r²SCAN, and η in r²SCAN", "rows": ["0 (5 O) 2.10 2.22 331 327 348 360 0.07", "1 (5 O) 2.04 2.21 -225 -224 -241 -248 0.17", "2 (6 O) 2.06 2.42 -329 -328 -346 -339 0.72", "3 (6 O) 2.07 2.49 219 217 229 228 0.83", "4 (6 O) 2.12 2.32 226 225 237 244 0.39", "5 (5 O) 2.07 2.23 344 339 363 377 0.66", "6 (5 O) 2.05 2.19 -190 -188 -200 -205 0.46", "7 (5 O) 2.05 2.30 275 272 289 314 0.92", "8 (5 O) 2.04 2.23 -208 -207 -219 -221 0.84", "9 (5 O) 2.09 2.20 310 307 326 348 0.40", "10 (6 O) 2.05 2.38 -151 -150 -159 -167 0.99", "11 (6 O) 2.06 2.33 -243 -242 -256 -256 0.37", "12 (7 O) 2.17 2.63 157 157 165 -175 0.98", "13 (5 O) 2.04 2.33 -311 -309 -327 -324 0.30", "14 (6 O) 2.10 2.28 -192 -190 -203 -218 0.66", "15 (6 O) 2.12 2.39 221 220 233 238 0.54", "16 (6 O) 2.15 2.25 -143 -140 -152 -149 0.32", "17 (6 O) 2.12 2.25 108 106 113 128 0.51", "18 (6 O) 2.07 2.55 -186 -183 -197 -197 0.17", "19 (6 O) 2.11 2.32 -216 -213 -230 -246 0.59", "20 (6 O) 2.09 2.34 -163 -162 -171 -179 0.39", "21 (4 O) 2.02 2.09 -149 -147 -158 -160 0.61", "22 (5 O) 2.04 2.29 146 144 152 166 0.92", "23 (6 O) 2.05 2.39 -227 -226 -238 -240 0.15", "24 (5 O) 2.10 2.29 222 220 235 262 0.84", "25 (6 O) 2.08 2.44 188 186 199 212 0.96", "26 (6 O) 2.05 2.64 236 234 248 267 0.48", "27 (6 O) 2.07 2.30 159 157 169 170 0.74", "28 (5 O) 2.10 2.24 245 241 259 285 0.67", "29 (5 O) 2.05 2.19 108 106 114 115 0.62", "30 (6 O) 2.10 2.53 -106 -107 -110 -118 0.73", "31 (5 O) 2.09 2.24 184 182 192 209 0.38", "32 (5 O) 2.06 2.21 54 53 57 50 0.47", "33 (6 O) 2.06 2.33 108 107 112 110 0.31", "34 (6 O) 2.06 2.47 208 205 217 217 0.17", "35 (6 O) 2.07 2.35 239 236 251 265 0.92", "36 (6 O) 2.09 2.40 -212 -211 -222 -226 0.65", "37 (6 O) 2.12 2.44 269 268 284 301 0.15", "38 (6 O) 2.07 2.38 247 246 259 262 0.21", "39 (6 O) 2.14 2.30 94 94 98 115 0.58", "40 (6 O) 2.14 2.28 -159 -156 -167 -167 0.95", "41 (6 O) 2.16 2.32 -171 -169 -181 -183 0.36", "42 (5 O) 2.07 2.26 -194 -192 -204 -206 0.77", "43 (6 O) 2.14 2.30 -100 -98 -105 -105 0.96", "44 (5 O) 2.07 2.17 -202 -199 -213 -219 0.53", "45 (5 O) 2.03 2.18 182 180 192 206 0.84", "46 (6 O) 2.11 2.42 -99 -98 -102 -104 0.52", "47 (5 O) 2.08 2.19 116 115 122 136 0.55"], "mean_size_of_C_Q_MHz": {"all": {"r²SCAN": 195, "LAK": 193, "HSE06": 205, "semicore r²SCAN": 213}, "the 18 with 5 O": {"r²SCAN": 214, "LAK": 211, "HSE06": 225, "semicore r²SCAN": 236}, "the 28 with 6 O": {"r²SCAN": 186, "LAK": 185, "HSE06": 196, "semicore r²SCAN": 202}}}, "⁷¹Ga": {"columns": "the atom (and its neighbours), its shortest and longest bonds in Å, C_Q in MHz in r²SCAN, LAK, HSE06 and semicore r²SCAN, and η in r²SCAN", "rows": ["48 (6 O) 1.88 2.30 -22.1 -22.3 -22.9 -23.7 0.34", "49 (5 O) 1.85 2.05 14.1 14.2 14.5 15.8 0.90", "50 (6 O) 1.94 2.15 13.9 13.9 14.3 14.5 0.61", "51 (5 O) 1.88 2.03 -18.5 -18.7 -19.1 -20.1 0.91", "52 (4 O) 1.83 1.92 27.5 27.4 28.3 30.2 0.40", "53 (4 O) 1.83 1.98 -24.8 -25.1 -26.1 -27.2 0.74", "54 (5 O) 1.85 2.13 13.6 13.6 14.0 15.1 0.98", "55 (5 O) 1.90 2.07 -11.5 -11.6 -11.8 -12.4 0.52", "56 (5 O) 1.86 2.13 6.1 6.3 6.4 6.5 0.71", "57 (4 O) 1.80 1.90 -18.9 -18.9 -19.7 -20.5 0.34", "58 (5 O) 1.86 2.13 9.1 9.3 9.5 9.5 0.91", "59 (6 O) 1.91 2.13 11.0 11.2 11.5 11.9 0.64"], "mean_size_of_C_Q_MHz": {"all": {"r²SCAN": 15.9, "LAK": 16.0, "HSE06": 16.5, "semicore r²SCAN": 17.3}, "the 3 with 4 O": {"r²SCAN": 23.7, "LAK": 23.8, "HSE06": 24.7, "semicore r²SCAN": 26.0}, "the 6 with 5 O": {"r²SCAN": 12.2, "LAK": 12.3, "HSE06": 12.5, "semicore r²SCAN": 13.2}, "the 3 with 6 O": {"r²SCAN": 15.7, "LAK": 15.8, "HSE06": 16.2, "semicore r²SCAN": 16.7}}}, "⁶⁷Zn": {"columns": "the atom (and its neighbours), its shortest and longest bonds in Å, C_Q in MHz in r²SCAN, LAK, HSE06 and semicore r²SCAN, and η in r²SCAN", "rows": ["60 (4 O) 1.87 2.09 33.3 33.8 33.8 34.6 0.69", "61 (4 O) 1.97 2.05 -15.5 -15.7 -16.0 -17.0 0.59", "62 (4 O) 1.93 2.11 -20.3 -20.6 -21.0 -21.0 0.74", "63 (5 O) 1.94 2.34 13.5 14.0 14.1 13.1 0.77", "64 (5 O) 2.02 2.22 -7.5 -7.8 -7.7 -8.5 0.23", "65 (5 O) 1.90 2.48 39.4 40.0 39.7 40.2 0.70", "66 (4 O) 1.89 2.09 -22.5 -22.8 -23.4 -23.7 0.96", "67 (4 O) 1.91 2.13 -26.9 -27.3 -27.9 -28.2 0.57", "68 (4 O) 1.92 2.04 23.7 24.4 24.2 24.2 0.42", "69 (5 O) 2.02 2.22 15.8 16.1 15.8 17.7 0.48", "70 (5 O) 1.92 2.28 -25.5 -26.1 -26.3 -26.3 0.82", "71 (5 O) 1.97 2.28 -17.9 -18.3 -18.6 -18.1 0.80"], "mean_size_of_C_Q_MHz": {"all": {"r²SCAN": 21.8, "LAK": 22.3, "HSE06": 22.4, "semicore r²SCAN": 22.7}, "the 6 with 4 O": {"r²SCAN": 23.7, "LAK": 24.1, "HSE06": 24.4, "semicore r²SCAN": 24.8}, "the 6 with 5 O": {"r²SCAN": 19.9, "LAK": 20.4, "HSE06": 20.4, "semicore r²SCAN": 20.6}}}, "¹⁷O": {"columns": "the atom (and its neighbours), its shortest and longest bonds in Å, C_Q in MHz in r²SCAN, LAK, HSE06 and semicore r²SCAN, and η in r²SCAN", "rows": ["72 (In2GaZn) 1.98 2.15 -2.81 -2.66 -2.97 -2.81 0.62", "73 (In2Zn) 2.05 2.12 4.52 4.13 4.77 4.51 0.29", "74 (In3) 2.05 2.14 2.15 1.89 2.34 2.16 0.68", "75 (In3) 2.14 2.19 -1.74 -1.63 -1.87 -1.73 0.51", "76 (In3Ga) 1.86 2.44 -3.12 -3.03 -3.17 -3.11 0.70", "77 (In3Ga) 1.99 2.24 2.96 2.85 3.06 2.94 0.71", "78 (In2GaZn) 1.99 2.23 2.88 2.67 3.07 2.89 0.31", "79 (In3Zn) 1.96 2.25 4.50 4.22 4.72 4.49 0.45", "80 (In3Ga) 2.00 2.42 -3.83 -3.55 -4.05 -3.80 0.47", "81 (In4) 2.11 2.64 -2.18 -2.00 -2.36 -2.17 0.55", "82 (In2Ga) 1.92 2.07 4.44 4.07 4.70 4.44 0.51", "83 (In4) 2.15 2.18 2.50 2.33 2.63 2.50 0.05", "84 (In2Ga) 1.91 2.13 4.57 4.29 4.80 4.58 0.04", "85 (In2GaZn) 1.95 2.15 2.22 2.01 2.38 2.21 0.19", "86 (In2GaZn) 1.87 2.24 1.95 1.90 1.94 1.93 0.32", "87 (In2GaZn) 2.04 2.22 3.13 2.87 3.27 3.12 0.45", "88 (In3Ga) 1.92 2.35 3.23 3.12 -3.33 3.22 0.98", "89 (In2GaZn) 2.00 2.13 -1.75 -1.61 -1.92 -1.76 0.49", "90 (In2Ga) 1.80 2.14 4.95 4.66 5.11 4.96 0.61", "91 (In3Zn) 2.11 2.42 4.49 4.10 4.85 4.50 0.23", "92 (InGaZn2) 1.93 2.13 2.32 2.28 2.37 2.30 0.41", "93 (In3) 2.03 2.12 4.23 3.84 4.54 4.22 0.30", "94 (In2GaZn) 1.96 2.10 -2.24 -2.08 -2.40 -2.21 0.30", "95 (In2Zn2) 1.93 2.20 2.17 2.01 2.25 2.17 0.86", "96 (In2GaZn) 2.00 2.28 -4.26 -4.02 -4.43 -4.22 0.90", "97 (In2Ga) 1.85 2.09 5.93 5.53 6.18 5.93 0.22", "98 (In3Zn) 2.02 2.25 1.50 1.44 1.55 1.48 0.64", "99 (In3Zn) 1.93 2.49 1.50 1.33 1.64 1.50 0.51", "100 (In3Zn) 2.06 2.48 4.12 3.86 4.33 4.10 0.38", "101 (In3Ga) 2.05 2.30 2.35 2.20 2.49 2.33 0.70", "102 (In2GaZn) 2.06 2.18 -1.11 -0.93 -1.31 -1.10 0.86", "103 (In2Ga) 1.85 2.17 5.10 4.83 5.31 5.10 0.68", "104 (In4) 2.15 2.39 2.77 2.58 2.92 2.77 0.63", "105 (In2GaZn) 1.89 2.28 3.43 3.28 3.59 3.43 0.10", "106 (InGaZn) 1.83 2.14 4.90 4.64 5.07 4.90 0.54", "107 (InGaZn2) 1.88 2.22 -3.35 -3.19 -3.46 -3.33 0.78", "108 (In4) 2.13 2.29 -2.13 -2.00 -2.27 -2.11 0.11", "109 (In2Zn2) 1.91 2.28 2.04 1.97 2.09 2.02 0.26", "110 (In3Zn) 2.01 2.44 3.93 3.71 4.06 3.91 0.51", "111 (InGaZn2) 1.89 2.24 -2.02 1.92 -2.08 -2.02 0.98", "112 (In4) 2.07 2.38 -2.91 -2.71 -3.07 -2.89 0.55", "113 (In3Ga) 1.98 2.29 -1.68 -1.60 -1.77 -1.69 0.62", "114 (In3) 2.05 2.15 5.43 4.97 5.79 5.44 0.96", "115 (In3Ga) 2.02 2.30 -2.22 -2.04 -2.35 -2.21 0.58", "116 (In2Zn2) 1.97 2.21 1.98 1.86 2.08 1.98 0.62", "117 (In4) 2.13 2.47 1.78 1.69 1.87 1.77 0.46", "118 (In3) 2.04 2.11 6.07 5.63 6.36 6.06 0.64", "119 (In3Zn) 1.94 2.27 2.26 2.10 2.30 2.24 0.84", "120 (In3Zn) 2.03 2.33 1.92 1.73 2.09 1.93 0.39", "121 (In3Zn) 2.10 2.25 2.62 2.37 2.86 2.61 0.82", "122 (In2Ga) 1.91 2.12 3.29 3.05 3.45 3.28 0.44", "123 (In2Ga) 1.83 2.15 4.88 4.58 5.13 4.88 0.38", "124 (In4) 2.11 2.63 -3.33 -3.14 -3.50 -3.31 0.54", "125 (In2Ga) 1.86 2.20 -5.42 -5.08 -5.64 -5.41 0.92", "126 (In3Zn) 2.07 2.34 3.62 3.45 3.79 3.60 0.90", "127 (In4) 2.14 2.34 -2.51 -2.33 -2.68 -2.49 0.81", "128 (In3Ga) 2.03 2.39 1.51 1.41 1.61 1.51 0.77", "129 (In3Zn) 2.10 2.34 -4.23 -3.95 -4.51 -4.22 0.41", "130 (In2Ga) 1.83 2.17 4.78 4.46 4.98 4.78 0.67", "131 (In2Ga2) 1.90 2.27 4.11 4.03 4.12 4.10 0.17", "132 (In3Ga) 1.97 2.35 2.30 2.21 2.38 2.27 0.40", "133 (In3Zn) 1.96 2.20 -1.65 -1.55 -1.75 -1.66 0.83", "134 (In3) 2.13 2.20 1.81 1.75 1.84 1.80 0.82", "135 (In3Ga) 1.90 2.31 2.29 2.14 2.40 2.29 0.68", "136 (In2GaZn) 1.92 2.53 2.94 2.76 3.07 2.94 0.62", "137 (InGa2Zn) 1.91 2.14 1.75 1.77 1.70 1.74 0.47", "138 (In2Zn) 1.89 2.14 4.13 3.74 4.40 4.14 0.28", "139 (In4) 2.12 2.40 2.51 2.29 2.67 2.50 0.27", "140 (InGaZn) 1.84 2.15 6.25 5.91 6.44 6.26 0.47", "141 (In2Ga2) 1.90 2.33 -2.36 -2.30 -2.41 -2.35 0.68", "142 (In3Zn) 1.97 2.28 1.48 1.31 1.56 1.45 0.75", "143 (In3Ga) 1.90 2.30 2.02 1.92 2.07 2.00 0.61", "144 (In2Ga2) 1.87 2.22 3.07 2.89 3.23 3.06 0.41", "145 (InGa2) 1.88 2.14 4.27 4.02 4.46 4.28 0.83", "146 (In2Zn2) 1.96 2.31 1.04 1.07 1.09 1.04 0.49", "147 (In3) 2.06 2.19 4.99 4.66 5.22 4.97 0.26", "148 (In4) 2.15 2.21 2.16 2.07 2.22 2.16 0.41", "149 (In3Zn) 1.92 2.24 2.54 2.43 2.65 2.53 0.34", "150 (In4) 2.05 2.25 -2.06 -1.92 -2.15 -2.05 0.58", "151 (In4) 2.10 2.29 1.98 -1.91 2.10 -1.96 0.99", "152 (In2Ga) 1.84 2.32 3.27 3.07 3.46 3.27 0.93", "153 (In2GaZn) 2.05 2.23 1.67 1.57 1.72 1.66 0.45", "154 (InGa2Zn) 1.90 2.17 3.13 2.95 3.29 3.13 0.23", "155 (In4) 2.12 2.30 -1.43 -1.36 -1.49 -1.42 0.33", "156 (In4) 2.13 2.33 2.11 1.96 2.21 2.10 0.77", "157 (In3) 2.09 2.17 -3.66 -3.49 -3.80 -3.64 0.88", "158 (In4) 2.13 2.29 1.17 1.08 1.28 1.16 0.66", "159 (In3Ga) 1.98 2.32 2.20 2.06 2.29 2.19 0.57", "160 (In3Ga) 1.86 2.59 -3.24 -3.04 -3.39 -3.23 0.80", "161 (In2Ga) 1.86 2.14 5.41 5.07 5.63 5.41 0.15", "162 (In2GaZn) 1.97 2.23 -2.29 -2.16 -2.40 -2.28 0.56", "163 (In3Zn) 1.90 2.38 -2.91 -2.80 -3.11 -2.90 0.48", "164 (In2GaZn) 1.95 2.22 1.48 1.37 1.56 1.46 0.93", "165 (InGa2Zn) 1.92 2.27 2.79 2.70 2.83 2.80 0.95", "166 (In3Ga) 1.89 2.40 -1.73 -1.72 -1.77 -1.73 0.45", "167 (In3Zn) 2.00 2.32 -2.75 -2.54 -2.84 -2.74 0.47", "168 (In2GaZn) 1.98 2.21 -2.54 -2.38 -2.69 -2.54 0.24", "169 (In3Ga) 1.94 2.55 3.04 2.88 3.16 3.03 0.70", "170 (In3) 2.05 2.07 6.04 5.59 6.32 6.02 0.33", "171 (In4) 2.15 2.19 1.34 1.32 1.35 1.33 0.58", "172 (In3Zn) 2.09 2.28 1.45 1.32 1.54 1.44 0.43", "173 (In3Zn) 2.07 2.20 -2.72 -2.66 -2.75 -2.70 0.80"], "mean_size_of_C_Q_MHz": {"all": {"r²SCAN": 2.98, "LAK": 2.8, "HSE06": 3.12, "semicore r²SCAN": 2.97}, "the 25 with 3 metals": {"r²SCAN": 4.49, "LAK": 4.18, "HSE06": 4.7, "semicore r²SCAN": 4.49}, "the 77 with 4 metals": {"r²SCAN": 2.49, "LAK": 2.34, "HSE06": 2.61, "semicore r²SCAN": 2.48}}}, "run_times": ["r²SCAN ground state, with core levels and field gradients, in VASP (174 atoms): 749 s on 16 vCPUs (AMD EPYC).", "LAK ground state, with core levels and field gradients, in VASP (174 atoms): 736 s on 16 vCPUs (Intel Xeon).", "HSE06 ground state, with core levels and field gradients, in VASP (174 atoms): 3,797 s on 16 vCPUs (AMD EPYC).", "semicore r²SCAN ground state, with core levels and field gradients, in VASP (174 atoms): 3,757 s on 16 vCPUs (AMD EPYC)."]}